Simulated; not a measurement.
{"material": "amorphous SiO₂/largely crystalline HfO₂ with an oxide layer of 75% Sn and 25% Ag", "family": "dipole layers between amorphous silica and largely crystalline hafnia", "design": {"dopant": "Sn", "codopant": "Ag", "share": 25}, "added_cations_1e14_per_cm2": {"Ag": 1.81, "Sn": 5.44}, "method": "Learned potentials made this structure. NEP89 quenched the two films, and PET-MAD relaxed them, and then, with every mass set to 25 u, melted the middle of the stack at 5000 K, held it at 3200 K for 4.5 ps, cooled it to 1400 K in 9 ps and then to 100 K, and relaxed it. r²SCAN at 500 eV (PAW, Γ point, dipole correction) then relaxed it for up to 12 steps, towards 0.12 eV/Å. Atoms tagged 0 stayed where the potentials put them, and those tagged 2 moved as one body. The undoped stacks' and crystalline oxides' values were calculated beforehand in the DFT code, with the same PAW files. A threshold shift is the vacuum step of a blank, which is the same stack with a layer of HfO₂, less this stack's.", "check_against_measurements": "This method missed its check: for six elements, differences between mean shifts were 0.32 V off, where 0.25 was allowed and predicting no change gives 0.44. That supports a large change's direction, and not its size. The other quantities are unchecked. No measured shift was compared for Ag. No measured shift was compared for Sn.", "limits": "There is no silicon channel, gate metal or fixed charge, and the layer was put at the interface by hand. The potentials have no explicit long-range electrostatics. PET-MAD's energies favour large dipoles more than r²SCAN's do, so it probably exaggerates differences between layers. The slab's free faces can set its gap. The melt's height is fixed by an assumed volume for each oxide, which the added thickness mostly repeats.", "note": "This is one small glass. Its step scatters from glass to glass by 0.6 to 1.2 V, depending on the layer, so only the mean of many is a prediction. A state's shares are as the DFT code divides it among the atoms, and another division would give other shares.", "zero_of_the_shifts": "The blank only adds HfO₂ to HfO₂, which should shift nothing, yet its vacuum step lies 0.26 ± 0.05 V from that of the stack with no layer, for an unknown cause. So the zero of these shifts is unsure by about that much, and those from the blank were mostly more negative than the measured ones. This layer's mean shift is negative from the blank and positive from the stack with no layer, so the calculation doesn't show which way it moves a threshold.", "threshold_shift_of_all_cells_V": {"mean": -0.268, "standard_error": 0.071, "cells": 116, "mean_from_the_stack_with_no_layer": 0.018}, "r2SCAN": {"vacuum_step_hafnia_less_silica_eV": -0.459, "slab_gap_eV": 1.928, "highest_filled_state_shares": {"O": 0.43, "Si": 0.0, "Hf": 0.02, "Sn": 0.01, "Ag": 0.53}, "lowest_empty_state_shares": {"O": 0.58, "Si": 0.03, "Hf": 0.02, "Sn": 0.26, "Ag": 0.11}, "threshold_shift_V": -0.969, "largest_force_left_eV_per_angstrom": 0.072, "dopants": {"Ag": {"effective_coordination_number": 3.8, "oxygen_bond_angstrom": 2.394, "share_of_its_oxygens_on_Si": 0.56, "share_of_its_oxygens_on_Hf": 0.33}, "Sn": {"effective_coordination_number": 4.93, "oxygen_bond_angstrom": 2.023, "share_of_its_oxygens_on_Si": 0.27, "share_of_its_oxygens_on_Hf": 0.55}}, "Si_O_Si_bridges": 44, "oxygens_on_one_Si": 8, "O_O_bonds": 0}, "structure_from_the_learned_potentials": {"cell_angstrom": [10.5, 10.5, 29.0], "elements": "O Si Si Si O O O Si O O O Si Si O Si O Si Si Si O Si O O Si O O O Si Si O O O O O Si O O Si O O Si O O O O Si O O Si O O O O Si O Si O O O Si Si O O Si O O O O O O O O O O O O O O O Hf O O O Hf O O O Hf O O Hf O Hf O O O O Hf O O O Hf O O Hf O O Hf Hf Hf O O O Hf O Hf O O O O O Hf Hf Hf Hf O O O Hf Hf O O Hf O O O Hf Hf Hf O Hf O O O O Sn Sn O O Sn O O O O Ag O Ag O O Sn Sn O Sn O O", "tags": "001111000001101110010001101001100011101001111100110101001111100011011110122121111112121212212111211222211221211221212212121221111222122211212221111111111111111111111", "positions_angstrom": [[3.377, 3.662, 5.883], [4.443, 4.417, 6.867], [7.177, 6.574, 9.028], [3.116, 1.354, 13.743], [3.362, 5.616, 14.132], [0.524, 3.156, 18.128], [4.053, 10.207, 8.332], [3.452, 9.07, 7.329], [10.32, 10.194, 5.697], [0.429, 7.787, 6.98], [9.6, 4.135, 7.194], [4.478, 9.4, 12.536], [4.948, 0.012, 9.638], [0.727, 4.237, 5.239], [3.619, 4.175, 14.879], [4.905, 1.63, 9.619], [0.326, 6.397, 12.824], [1.226, 7.245, 8.328], [0.24, 4.218, 8.313], [3.5, 2.948, 13.786], [5.361, 7.169, 6.811], [0.87, 9.965, 8.152], [9.397, 2.346, 5.206], [9.553, 7.969, 10.494], [0.921, 1.068, 9.987], [4.699, 8.564, 6.425], [8.933, 0.408, 9.384], [9.644, 3.925, 5.608], [10.428, 0.563, 8.827], [3.559, 8.177, 13.044], [8.709, 9.239, 11.125], [4.219, 6.012, 6.744], [7.773, 5.666, 7.839], [6.551, 6.678, 5.819], [1.666, 1.915, 11.127], [5.163, 3.806, 10.842], [10.23, 3.956, 9.814], [0.819, 9.331, 6.651], [5.089, 4.186, 15.536], [2.749, 7.837, 8.166], [1.814, 3.294, 6.086], [8.473, 7.415, 9.446], [2.293, 1.046, 12.339], [2.298, 1.056, 15.079], [10.425, 0.117, 16.142], [3.316, 6.58, 12.832], [6.019, 4.172, 6.474], [0.948, 5.666, 8.424], [7.791, 10.383, 10.379], [6.481, 9.964, 9.496], [9.992, 1.498, 7.573], [10.218, 4.926, 12.54], [1.41, 1.772, 5.676], [4.216, 3.078, 9.757], [2.364, 9.515, 6.201], [7.235, 5.285, 6.329], [6.064, 9.038, 12.789], [2.739, 2.895, 10.417], [0.474, 7.895, 9.697], [9.957, 3.788, 11.409], [5.721, 5.16, 11.487], [4.112, 3.984, 8.392], [5.928, 7.349, 8.339], [10.37, 1.303, 5.992], [6.687, 5.875, 10.399], [6.861, 10.321, 15.382], [1.483, 3.366, 7.684], [9.76, 7.251, 11.929], [4.28, 9.836, 10.975], [8.419, 3.382, 11.525], [4.465, 6.136, 11.784], [8.346, 4.826, 5.213], [6.752, 7.052, 18.05], [3.441, 5.299, 21.977], [10.44, 0.048, 21.974], [8.557, 1.199, 20.154], [6.94, 7.826, 21.786], [5.615, 3.65, 19.657], [5.305, 6.38, 20.171], [4.342, 10.395, 18.4], [8.312, 1.741, 17.411], [2.776, 4.348, 19.314], [5.683, 1.595, 17.607], [10.441, 3.825, 23.362], [2.617, 9.302, 19.178], [8.689, 2.531, 23.734], [8.56, 8.502, 16.296], [1.691, 1.161, 22.256], [6.217, 7.115, 15.15], [5.19, 7.783, 23.742], [3.441, 3.823, 23.359], [9.109, 9.034, 19.523], [5.192, 1.16, 22.256], [0.223, 0.51, 18.611], [3.007, 1.465, 18.025], [7.081, 4.366, 17.547], [3.439, 2.572, 21.773], [10.034, 7.164, 16.186], [3.301, 6.644, 17.776], [1.694, 4.971, 23.793], [3.441, 0.045, 21.97], [8.691, 6.417, 22.274], [1.69, 2.531, 23.727], [1.664, 6.978, 20.091], [3.631, 7.494, 19.54], [8.691, 10.228, 23.79], [10.442, 5.301, 21.981], [7.185, 8.287, 19.674], [10.44, 9.08, 23.369], [1.149, 1.573, 16.715], [0.262, 6.939, 14.332], [5.191, 2.53, 23.728], [10.433, 2.576, 21.775], [10.306, 2.197, 19.712], [5.191, 4.97, 23.792], [0.66, 8.663, 19.603], [10.432, 7.828, 21.787], [8.688, 7.784, 23.748], [8.541, 1.397, 13.804], [6.939, 2.574, 21.774], [7.72, 3.562, 15.274], [8.69, 1.164, 22.259], [9.312, 3.886, 17.034], [5.193, 6.412, 22.27], [6.942, 3.823, 23.362], [7.134, 9.768, 18.126], [5.132, 1.16, 20.034], [6.072, 1.974, 14.006], [6.94, 2.156, 19.252], [3.441, 9.079, 23.365], [6.943, 5.299, 21.978], [1.692, 10.226, 23.787], [9.168, 10.088, 17.626], [5.19, 10.226, 23.788], [1.688, 7.784, 23.74], [8.693, 4.972, 23.794], [6.872, 5.257, 19.379], [3.521, 2.616, 19.675], [6.941, 9.078, 23.368], [1.73, 1.727, 20.276], [1.691, 6.414, 22.27], [6.942, 0.046, 21.974], [3.438, 7.824, 21.785], [8.678, 5.713, 16.004], [0.501, 2.68, 11.926], [6.661, 5.342, 15.881], [6.787, 1.798, 15.998], [0.278, 8.3, 17.716], [10.394, 2.858, 15.782], [6.976, 0.208, 13.403], [8.573, 3.646, 19.295], [5.161, 8.913, 19.617], [2.535, 3.954, 16.079], [7.191, 0.847, 11.516], [0.124, 0.789, 13.919], [4.664, 9.299, 16.835], [7.508, 7.196, 13.119], [0.24, 5.546, 17.258], [6.532, 4.866, 12.884], [7.582, 3.14, 13.273], [6.482, 8.581, 16.534], [4.28, 0.203, 13.509], [2.11, 5.094, 17.669], [8.274, 6.505, 20.135], [1.821, 6.462, 12.21]]}, "structure_after_r2SCAN": {"cell_angstrom": [10.5, 10.5, 29.0], "elements": "O Si Si Si O O O Si O O O Si Si O Si O Si Si Si O Si O O Si O O O Si Si O O O O O Si O O Si O O Si O O O O Si O O Si O O O O Si O Si O O O Si Si O O Si O O O O O O O O O O O O O O O Hf O O O Hf O O O Hf O O Hf O Hf O O O O Hf O O O Hf O O Hf O O Hf Hf Hf O O O Hf O Hf O O O O O Hf Hf Hf Hf O O O Hf Hf O O Hf O O O Hf Hf Hf O Hf O O O O Sn Sn O O Sn O O O O Ag O Ag O O Sn Sn O Sn O O", "tags": "001111000001101110010001101001100011101001111100110101001111100011011110122121111112121212212111211222211221211221212212121221111222122211212221111111111111111111111", "positions_angstrom": [[3.377, 3.662, 5.883], [4.443, 4.417, 6.867], [7.192, 6.585, 9.021], [3.265, 1.286, 13.643], [3.426, 5.53, 14.037], [0.75, 3.084, 17.983], [4.053, 10.207, 8.332], [3.452, 9.07, 7.329], [10.32, 10.194, 5.697], [0.429, 7.787, 6.98], [9.6, 4.135, 7.194], [4.548, 9.285, 12.443], [4.988, -0.012, 9.605], [0.727, 4.237, 5.239], [3.766, 4.103, 14.781], [4.954, 1.604, 9.581], [0.427, 6.363, 12.725], [1.226, 7.245, 8.328], [0.24, 4.218, 8.313], [3.655, 2.876, 13.679], [5.361, 7.169, 6.811], [0.87, 9.965, 8.152], [9.397, 2.346, 5.206], [9.564, 7.991, 10.48], [0.895, 1.069, 10.008], [4.699, 8.564, 6.425], [8.934, 0.392, 9.366], [9.644, 3.925, 5.608], [10.428, 0.563, 8.827], [3.58, 8.104, 12.962], [8.696, 9.245, 11.115], [4.219, 6.012, 6.744], [7.773, 5.666, 7.839], [6.551, 6.678, 5.819], [1.722, 1.898, 11.11], [5.234, 3.763, 10.796], [10.268, 3.923, 9.803], [0.819, 9.331, 6.651], [5.244, 4.168, 15.412], [2.749, 7.837, 8.166], [1.814, 3.294, 6.086], [8.484, 7.443, 9.428], [2.386, 0.992, 12.269], [2.494, 0.943, 14.984], [10.632, -0.023, 16.0], [3.378, 6.5, 12.747], [6.019, 4.172, 6.474], [0.948, 5.666, 8.424], [7.774, 10.367, 10.332], [6.51, 9.926, 9.4], [9.992, 1.498, 7.573], [10.187, 4.948, 12.473], [1.41, 1.772, 5.676], [4.262, 3.049, 9.731], [2.364, 9.515, 6.201], [7.235, 5.285, 6.329], [6.127, 8.898, 12.67], [2.785, 2.859, 10.371], [0.481, 7.909, 9.68], [10.017, 3.752, 11.394], [5.806, 5.104, 11.454], [4.112, 3.984, 8.392], [5.928, 7.349, 8.339], [10.37, 1.303, 5.992], [6.768, 5.843, 10.381], [7.053, 10.189, 15.274], [1.483, 3.366, 7.684], [9.85, 7.297, 11.912], [4.326, 9.741, 10.896], [8.507, 3.254, 11.459], [4.562, 6.095, 11.728], [8.346, 4.826, 5.213], [6.976, 6.892, 17.874], [3.701, 5.124, 21.813], [10.7, -0.128, 21.81], [8.834, 1.035, 19.989], [7.199, 7.651, 21.623], [5.859, 3.474, 19.513], [5.567, 6.216, 20.006], [4.536, 10.221, 18.277], [8.522, 1.607, 17.279], [3.025, 4.199, 19.192], [5.883, 1.446, 17.501], [10.701, 3.65, 23.199], [2.844, 9.12, 19.054], [8.949, 2.356, 23.57], [8.766, 8.374, 16.186], [1.95, 0.986, 22.093], [6.436, 7.017, 15.009], [5.449, 7.608, 23.578], [3.701, 3.648, 23.196], [9.348, 8.88, 19.38], [5.452, 0.985, 22.093], [0.459, 0.427, 18.428], [3.228, 1.319, 17.881], [7.307, 4.223, 17.384], [3.699, 2.397, 21.61], [10.238, 7.051, 16.066], [3.5, 6.457, 17.629], [1.954, 4.796, 23.63], [3.7, -0.13, 21.807], [8.95, 6.242, 22.11], [1.949, 2.356, 23.564], [1.897, 6.777, 19.919], [3.88, 7.301, 19.39], [8.95, 10.052, 23.627], [10.701, 5.126, 21.817], [7.423, 8.112, 19.529], [10.699, 8.905, 23.206], [1.358, 1.443, 16.597], [0.487, 6.903, 14.224], [5.45, 2.354, 23.565], [10.693, 2.401, 21.612], [10.563, 2.075, 19.56], [5.451, 4.795, 23.628], [0.895, 8.467, 19.473], [10.691, 7.652, 21.624], [8.948, 7.609, 23.585], [8.618, 1.226, 13.577], [7.199, 2.399, 21.61], [7.893, 3.417, 15.133], [8.95, 0.989, 22.096], [9.515, 3.76, 16.86], [5.452, 6.237, 22.106], [7.202, 3.648, 23.198], [7.358, 9.644, 18.013], [5.369, 0.977, 19.894], [6.161, 1.846, 13.985], [7.174, 1.96, 19.148], [3.7, 8.904, 23.202], [7.202, 5.124, 21.815], [1.951, 10.051, 23.624], [9.395, 9.964, 17.512], [5.449, 10.051, 23.625], [1.948, 7.609, 23.577], [8.952, 4.797, 23.631], [7.133, 5.061, 19.235], [3.776, 2.466, 19.521], [7.2, 8.903, 23.204], [1.977, 1.58, 20.116], [1.95, 6.238, 22.107], [7.201, -0.129, 21.81], [3.698, 7.649, 21.622], [8.885, 5.586, 15.798], [0.634, 2.735, 11.94], [6.86, 5.251, 15.768], [6.985, 1.664, 15.911], [0.516, 8.172, 17.576], [10.582, 2.712, 15.633], [6.999, 0.077, 13.312], [8.765, 3.5, 19.171], [5.394, 8.73, 19.45], [2.709, 3.824, 15.986], [7.075, 0.802, 11.436], [0.202, 0.628, 13.814], [4.868, 9.148, 16.703], [7.749, 7.131, 13.124], [0.408, 5.43, 17.135], [6.629, 4.755, 12.817], [7.635, 2.996, 13.173], [6.693, 8.452, 16.422], [4.417, 0.122, 13.379], [2.259, 4.934, 17.59], [8.526, 6.344, 19.964], [1.905, 6.337, 12.062]]}, "run_times": ["melt and quench of 2 cells with the learned potential PET-MAD, 64 runs (165 atoms): 2,189 to 5,012 s each on 4 vCPUs (AMD EPYC, Intel Xeon).", "r²SCAN relaxation, 127 runs (165 atoms): 136 to 1,533 s each on 16 vCPUs (AMD EPYC, Intel Xeon).", "HSE06 single point, 4 runs (165 atoms): 758 to 1,166 s each on 16 vCPUs (Intel Xeon)."]}